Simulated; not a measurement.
{"formula": "Zr3CoNiPtAl3", "space_group": "P-6", "property": "orbital make-up of the electronic states", "method": {"name": "r²SCAN, with Löwdin's projections of the states", "program": "our DFT code", "known_error": "In our tests on 61 crystals, our DFT code and VASP agreed within 0.05 eV on a centre and 1 point on a share nine times in ten, but another choice of orbitals often changes a share by 10 to 60% of itself, and typically moves a centre by 0.1 eV, or by 0.3 for an early metal's d and 0.7 for a metal's p."}, "notes": ["Our DFT code projects the states on free atoms' orbitals, made orthogonal by Löwdin's method, and our own script averages over energy, so counts and shares are approximate.", "A shell's centre is the mean energy of the middle 80% of its filled states, over all its element's atoms, and its marks are the means around their 10% and 90% points. Its count includes its share of the bonds, so a formally empty shell has one too.", "Energies are from the Fermi level, and states are counted down to −12 eV, or −17 for Zr 4d and Al 3p. A shell may have gaps between its marks, so its centre is a mean and needn't be a level. Weight in a distant band can pull a mark far out, and the centre too.", "Densities of states are of both spins, and are converged to about 5%, except beside narrow peaks and in dips. Those at the Fermi level are averaged over about 0.1 eV, so beside a steep edge they take in its tail.", "The rest of the states lies in shells that aren't named, such as most elements' outer s, or in no orbital, as between the atoms. Most metals' empty p shells aren't projected on, so their neighbours' counts and shares take in part of that weight.", "These states are calculated without spin–orbit coupling, which would split Pt 5d.", "The remaining notes are on the crystal's structure and ground state.", "r²SCAN can give a metal moments that are too large, or that the real one lacks, and can choose the wrong order."], "caution": "The crystal's structure or ground state is in some doubt; see the notes after the results.", "structure": {"cell": {"a": 7.054, "c": 3.425}, "sites": [["Zr", "3j", 0.3152, 0.0637, 0], ["Co", "1b", 0, 0, 0.5], ["Ni", "1c", "1/3", "2/3", 0], ["Pt", "1f", "2/3", "1/3", 0.5], ["Al", "3k", 0.0851, 0.6645, 0.5]], "relaxed_in": "r²SCAN", "starting_structure": "a calculated one from the Open Quantum Materials Database"}, "values": {"filled_shells": {"Zr 4d": {"electrons_per_atom": 3.1, "centre_eV": -2.43, "lower_mark_eV": -5.3, "upper_mark_eV": -0.5}, "Co 3d": {"electrons_per_atom": 7.9, "centre_eV": -1.99, "lower_mark_eV": -3.1, "upper_mark_eV": -0.9}, "Ni 3d": {"electrons_per_atom": 8.9, "centre_eV": -2.29, "lower_mark_eV": -3.4, "upper_mark_eV": -1.2}, "Pt 5d": {"electrons_per_atom": 8.9, "centre_eV": -4.09, "lower_mark_eV": -5.2, "upper_mark_eV": -2.3}, "Al 3p": {"electrons_per_atom": 2.4, "centre_eV": -2.98, "lower_mark_eV": -6.3, "upper_mark_eV": -0.5}}, "states_at_the_fermi_level_per_eV_per_atom": 0.44, "mean_states_per_eV_per_atom_in_ranges_from_the_fermi_level": {"−1.5 to 0 eV": 0.72, "−0.3 to 0 eV": 0.51, "0 to 0.3 eV": 0.2, "0 to 1.5 eV": 0.58}, "shares_at_the_fermi_level_percent": {"Zr 4d": 42, "Al 3p": 22, "Co 3d": 12, "Ni 3d": 7, "Pt 5d": 6, "the rest": 11}, "states_at_the_fermi_level_per_eV_per_atom_of_its_element": {"Zr 4d": 0.55, "Co 3d": 0.48, "Ni 3d": 0.29, "Pt 5d": 0.23, "Al 3p": 0.29}}, "ground_state": {"method": "r²SCAN", "program": "our DFT code", "energy_above_hull_meV_per_atom": 0, "magnetic_order": "antiferromagnetic", "kind_of_order_is_decided_in_this_method": false}, "notes_on_the_results": {"notes": ["Within 1.5 eV of the Fermi level the density of states, per eV and atom and averaged over about 0.1 eV, is highest (1.01) at the lower end of that range. Within 1.5 eV of the Fermi level it is lowest (0.099) at +0.20 eV.", "The remaining notes are on the crystal's structure and ground state.", "The magnetic order is undecided, since the lowest states are too close to rank with confidence.", "In its magnetic order, a distortion shifts atoms by up to 0.02 Å, which is averaged out in the structure that is given."]}, "run_times": {"this_property": ["Our DFT code, r²SCAN single point with density of states (36 atoms, 108 k-points, 605-point k-mesh for the density of states, spin-polarised): 4.5 min on 16 vCPUs (AMD EPYC)."]}}